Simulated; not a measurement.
{"formula": "CsKFeCl4", "space_group": "P2_1", "property": "electric field gradients and quadrupole couplings", "method": {"name": "r²SCAN+U+rVV10 (U = 2.5 eV on Fe)", "program": "dft", "known_error": "In our tests on 74 crystals, none a known magnet or with a U, 83 quadrupole couplings lay typically 10% from the measured ones, but small ones can be far off, and in four salts with nearly degenerate d orbitals Fe's Mössbauer splittings were mostly 1.6 to 3 times too large."}, "notes": ["The gradients are for atoms at rest. Vzz is the tensor's principal value of largest size. A coupling is the size of eQVzz/h, for the isotope's tabulated quadrupole moment Q (Stone, IAEA, INDC(NDS)-0833, 2021). A site's number counts its element's sites in the structure's order.", "The gradients are those of the magnetic state, whose order, uneven filling of the orbitals or slight distortion can give a site a gradient or an asymmetry that the structure's symmetry forbids. Where it makes a site's atoms differ, the largest is given. An NQR line leaves out the hyperfine field of that order, which would split it.", "The remaining notes are on the crystal's structure and ground state.", "In our tests on five chlorides and bromides, the gap in r²SCAN with a U was up to 1.5 eV too narrow.", "r²SCAN+U+rVV10 can choose the wrong magnetic order, or give one to a crystal that really has none.", "With a U, an order of the d orbitals can distort a crystal far more than it really does."], "caution": "Some of these results are doubtful; see the notes after them.", "structure": {"cell": {"a": 6.321, "b": 7.211, "c": 9.426, "beta": 104.04}, "sites": [["Cs", "2a", 0.2449, 0, 0.405], ["K", "2a", 0.3373, 0.4906, 0.0276], ["Fe", "2a", 0.1132, 0.0153, 0.7872], ["Cl", "2a", 0.1689, 0.0491, 0.0389], ["Cl", "2a", 0.239, 0.5008, 0.3473], ["Cl", "2a", 0.2854, 0.7467, 0.7444], ["Cl", "2a", 0.3017, 0.2681, 0.7324]], "relaxed_in": "r²SCAN+U+rVV10 (U = 2.5 eV on Fe)", "starting_structure": "a calculated one from the Alexandria database"}, "values": {"sites": {"Cs": {"Vzz_1e21_V_per_m2": 2.88, "asymmetry": 0.94, "isotope": "133Cs", "quadrupole_coupling_size_MHz": 0.239, "highest_NQR_line_MHz": 0.046}, "K": {"Vzz_1e21_V_per_m2": -1.19, "asymmetry": 0.72, "isotope": "39K", "quadrupole_coupling_size_MHz": 1.73, "highest_NQR_line_MHz": 0.939}, "Fe": {"Vzz_1e21_V_per_m2": 18.5, "asymmetry": 0.2}, "Cl1": {"Vzz_1e21_V_per_m2": 6.62, "asymmetry": 0.16, "Vzz_axis": "towards a neighbouring Fe", "isotope": "35Cl", "quadrupole_coupling_size_MHz": 13.1, "highest_NQR_line_MHz": 6.57}, "Cl2": {"Vzz_1e21_V_per_m2": 7.48, "asymmetry": 0.14, "Vzz_axis": "towards a neighbouring Fe", "isotope": "35Cl", "quadrupole_coupling_size_MHz": 14.8, "highest_NQR_line_MHz": 7.41}, "Cl3": {"Vzz_1e21_V_per_m2": 6.62, "asymmetry": 0.32, "Vzz_axis": "towards a neighbouring Fe", "isotope": "35Cl", "quadrupole_coupling_size_MHz": 13.1, "highest_NQR_line_MHz": 6.65}, "Cl4": {"Vzz_1e21_V_per_m2": 6.77, "asymmetry": 0.34, "Vzz_axis": "towards a neighbouring Fe", "isotope": "35Cl", "quadrupole_coupling_size_MHz": 13.4, "highest_NQR_line_MHz": 6.81}}}, "ground_state": {"method": "r²SCAN+U+rVV10", "program": "dft", "energy_above_hull_meV_per_atom": 44, "magnetic_order": "antiferromagnetic"}, "notes_on_the_results": {"notes": ["By Löwdin's projections, Cl2's p orbital along the axis of Vzz holds 1.78 electrons, and the two across it 1.90 each on average; Cl3's p orbital along the axis of Vzz holds 1.81 electrons, and the two across it 1.90 each on average; Cl4's p orbital along the axis of Vzz holds 1.80 electrons, and the two across it 1.90 each on average. These counts move charge from anions to cations, so they compare only between sites with like neighbours, and to about 0.03 electron. In our tests an imbalance of under 0.2 electron followed the gradient poorly.", "Where the asymmetry is near 1, Vzz's sign and axis say little.", "The remaining notes are on the crystal's structure and ground state.", "The crystal's relaxation moved far from the starting structure.", "The crystal's relaxation began in space group P2_1/m with 14 atoms in the primitive cell, and didn't keep that symmetry.", "The electrons with a U may settle in several states, and this is the lowest that a search found in this cell."]}, "run_times": {"this_property": ["r²SCAN+U+rVV10 single point with electric field gradients (14 atoms, 90 k-points, spin-polarised): 1.7 min on 16 vCPUs (Intel Xeon).", "r²SCAN+U+rVV10 single point (14 atoms, 90 k-points, spin-polarised): 2.1 min on 16 vCPUs (Intel Xeon).", "Together these used 61 vCPU-minutes."]}}